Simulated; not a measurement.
{"formula": "Lu15ZrO24", "space_group": "C2", "property": "relaxed structure and formation energy", "method": {"name": "r²SCAN", "program": "dft", "known_error": "On oxides and halides in our tests, it missed measured formation enthalpies by 0.07 eV per atom and volumes by 1% on average. Its competing phases and elements may have used any of our builds. Put on one zero, their energies agreed within 0.13 meV per atom in nine of ten, but about one magnetic run in fifty ended in another state."}, "notes": ["A learned potential took the relaxation's first steps, and DFT finished it. No distortion of lower symmetry was looked for, except any that an order of spins or orbitals brings, so the crystal may be unstable against one.", "The hull is built from a list of measured and predicted phases of these elements, in the same method. Most of those were relaxed by a learned potential and then loosely by DFT, which in a few left the potential's cell as it was.", "In our tests the cohesive energies of 22 transition metals missed by 0.4 eV per atom on average, and a compound carries its elements' errors in proportion.", "The states at the Fermi level are averaged over about 0.1 eV.", "A label such as Lu1 counts that element's sites, in the structure's order.", "The formation energy is relative to hcp Lu (ferromagnetic in r²SCAN, unlike the real metal; the moments lower that metal by about 25 meV per Lu atom), ω-Zr (lower in r²SCAN than its usual form) and O₂ molecules.", "Our list of phases has no other structure of this formula, so none was compared."], "structure": {"cell": {"a": 14.604, "b": 10.359, "c": 10.33, "beta": 134.75}, "sites": [["Lu", "2a", 0, 0, 0], ["Lu", "2a", 0, 0.498, 0], ["Lu", "2b", 0, 0.4358, 0.5], ["Lu", "4c", 0.0308, 0.2155, 0.2829], ["Lu", "4c", 0.0311, 0.7176, 0.7809], ["Lu", "4c", 0.2493, 0.2166, 0.2505], ["Lu", "4c", 0.2489, 0.4664, 0.4666], ["Lu", "4c", 0.2512, 0.2185, 0.7536], ["Lu", "4c", 0.2509, 0.4696, 0.9703], ["Zr", "2b", 0, 0.9371, 0.5], ["O", "4c", 0.1078, 0.0836, 0.519], ["O", "4c", 0.1081, 0.3463, 0.2075], ["O", "4c", 0.1093, 0.5885, 0.7071], ["O", "4c", 0.1082, 0.8478, 0.008], ["O", "4c", 0.1164, 0.8184, 0.4794], ["O", "4c", 0.1207, 0.1213, 0.9813], ["O", "4c", 0.121, 0.3175, 0.7638], ["O", "4c", 0.1219, 0.6202, 0.265], ["O", "4c", 0.1485, 0.8632, 0.7721], ["O", "4c", 0.1498, 0.5767, 0.0199], ["O", "4c", 0.1519, 0.0756, 0.2842], ["O", "4c", 0.1522, 0.3563, 0.5225]], "relaxed_in": "r²SCAN", "before_relaxation": {"source": "a guess, made by putting other elements into another crystal's structure, and relaxing or resizing it with learned potentials", "space_group": "C2", "cell": {"a": 14.601, "b": 10.332, "c": 10.33, "beta": 134.96}, "sites": [["Lu", "2a", 0, 0, 0], ["Lu", "2a", 0, 0.4993, 0], ["Lu", "2b", 0, 0.4368, 0.5], ["Lu", "4c", 0.0314, 0.2186, 0.2816], ["Lu", "4c", 0.0306, 0.7176, 0.7816], ["Lu", "4c", 0.2489, 0.2175, 0.2496], ["Lu", "4c", 0.2493, 0.4676, 0.4679], ["Lu", "4c", 0.2499, 0.2186, 0.7523], ["Lu", "4c", 0.25, 0.4701, 0.9683], ["Zr", "2b", 0, 0.9349, 0.5], ["O", "4c", 0.1033, 0.0832, 0.5116], ["O", "4c", 0.1091, 0.3481, 0.2078], ["O", "4c", 0.1089, 0.59, 0.7069], ["O", "4c", 0.1089, 0.8481, 0.0089], ["O", "4c", 0.1164, 0.8202, 0.4799], ["O", "4c", 0.1205, 0.1216, 0.9801], ["O", "4c", 0.1205, 0.3178, 0.7632], ["O", "4c", 0.123, 0.6214, 0.266], ["O", "4c", 0.1445, 0.8663, 0.7689], ["O", "4c", 0.1506, 0.5766, 0.0208], ["O", "4c", 0.1523, 0.0774, 0.2834], ["O", "4c", 0.1526, 0.3574, 0.523]]}}, "values": {"formation_energy_eV_per_atom": -3.802, "energy_above_hull_meV_per_atom": 31, "cohesive_energy_eV_per_atom": 7.27, "band_gap_eV": 0.0, "states_at_fermi_level_per_eV_per_atom": 0.18, "unenhanced_sommerfeld_coefficient_mJ_per_K2_per_mol_of_atoms": 0.42, "density_g_per_cm3": 9.28, "volume_Å3_per_atom": 13.87, "magnetic_order": "none", "dimensions_of_bonding": 3, "is_polar": true, "nearest_neighbours_Å": {"Zr–O": 2.09, "Lu–O": 2.18}, "neighbours": {"Lu1, Lu2, Lu3, Lu4, Lu5, Lu6, Lu7, Lu8 and Lu9": "6 O at 2.18 to 2.33 Å", "Zr": "6 O (2 at 2.09, 2 at 2.15 and 2 at 2.23 Å)", "O1 and O9": "1 Zr at 2.09 to 2.15 Å and 3 Lu at 2.23 to 2.33 Å", "O2, O3, O4, O6, O7, O8, O10, O11 and O12": "4 Lu at 2.18 to 2.32 Å", "O5": "3 Lu (1 at 2.19, 1 at 2.23 and 1 at 2.24 Å) and 1 Zr at 2.23 Å"}, "shortest_distances_of_other_pairs_Å": {"Lu–Lu": 3.42, "Lu–Zr": 3.45}, "lowest_mixture_of_other_formulas": [{"formula": "Lu2O3", "space_group": "Ia-3", "share_of_atoms": 0.896, "formation_energy_eV_per_atom": -3.86, "structure_is_from": "the Materials Project"}, {"formula": "Lu4Zr3O12", "space_group": "P-1", "share_of_atoms": 0.079, "formation_energy_eV_per_atom": -3.823, "structure_is_from": "the Materials Project"}, {"formula": "ZrO", "space_group": "P-62m", "share_of_atoms": 0.025, "formation_energy_eV_per_atom": -2.905, "structure_is_by_analogy": true}], "energy_above_that_mixture_meV_per_atom": 31}, "notes_on_the_results": {"notes": ["Through its 6 O, each Lu shares edges with 5 to 6 Lu and 0 to 1 Zr, and corners with 5 to 6 Lu (Lu–O–Lu 122 to 127°) and 0 to 1 Zr. Through its 6 O, Zr shares edges with 6 Lu, and corners with 6 Lu.", "The relaxed crystal is itself among the listed phases, one built by analogy with a form of TmY₁₅O₂₄.", "No lower state came from starting with parallel spins.", "Its Fermi level lies about 0.7 eV above a gap of about 4.0 eV, with 1 electron between them for every 40 atoms."]}, "run_times": {"relaxation_and_ground_state": ["The learned potential PET-MAD, first guess at the structure, which DFT may not use (40 atoms): 10 s on 4 vCPUs (Intel Xeon).", "r²SCAN single point, 6 runs (40 atoms): from 39 s (24 k-points, spin-polarised) to 7.6 min (180 k-points, spin-polarised) on 16 vCPUs, summing to 13 min.", "r²SCAN relaxation (40 atoms, 72 k-points, 9 steps): 2.2 min on 16 vCPUs (AMD EPYC).", "r²SCAN single point with band energies (40 atoms, 105 k-points, bands at 149 k-points): 3.2 min on 16 vCPUs (AMD EPYC).", "Together these used 5.0 vCPU-hours."]}}